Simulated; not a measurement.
{"formula": "Sr2P2S6·10H2O", "space_group": "P-1", "property": "relaxed structure and formation energy", "method": {"name": "r²SCAN+rVV10", "program": "dft", "known_error": "On molecular and organic crystals with hydrogen in our tests, none with a Hubbard U, it put 14 formation energies 0.1 eV per atom below their measured enthalpies, and made volumes 5% too small, on average. Its competing phases and elements may have used any of our builds. Put on one zero, their energies agreed within 0.13 meV per atom in nine of ten, but about one magnetic run in fifty ended in another state."}, "notes": ["The hull is built from a list of measured and predicted phases of these elements, in the same method. Most of those were relaxed by a learned potential and then loosely by DFT, which in a few left the potential's cell as it was.", "The formation energy leaves out zero-point energy, which matters with so much hydrogen.", "A label such as Sr1 counts that element's sites, in the structure's order.", "Our list of phases has no other structure of this formula, so none was compared.", "The gap in r²SCAN+rVV10 is typically 20 to 30% too narrow, by our tests."], "values": {"formation_energy_eV_per_atom": -1.143, "energy_above_hull_meV_per_atom": 25, "cohesive_energy_eV_per_atom": 3.76, "band_gap_eV": 3.76, "gap_is_direct": false, "least_direct_gap_eV": 3.79, "density_g_per_cm3": 2.2, "volume_Å3_per_atom": 11.52, "magnetic_order": "none", "dimensions_of_bonding": 1, "is_polar": false, "nearest_neighbours_Å": {"H–O": 0.98, "P–S": 2.0, "Sr–O": 2.47}, "neighbours": {"Sr1 and Sr2": "6 O at 2.47 to 2.84 Å and 2 S at 3.08 to 3.11 Å [SrO₆S₂ triangular dodecahedron]", "H1, H2, H3, H6, H7, H8, H9, H10, H11, H15, H16 and H17": "1 O at 0.98 Å, facing 1 S at 2.25 to 2.39 Å (O–H···S 149 to 178°)", "H4, H13 and H20": "1 O at 0.98 Å, facing 1 O at 1.76 to 1.83 Å (O–H···O 154 to 171°)", "H5": "1 O at 0.99 Å, facing 1 O at 1.74 Å (O–H···O 177°)", "H12": "1 O at 0.98 Å, facing 1 O at 2.19 Å (O–H···O 120°)", "H14, H18 and H19": "1 O at 0.98 to 0.99 Å, facing 1 S at 2.17 to 2.25 Å (O–H···S 155 to 177°)", "P1 and P2": "3 S at 2.00 to 2.05 Å and 1 P at 2.24 to 2.26 Å", "O1, O3, O4, O5, O6, O7, O9 and O10": "2 H at 0.98 to 0.99 Å (104 to 107° apart) and 1 Sr at 2.47 to 2.64 Å", "O2 and O8": "2 H at 0.98 Å (105 to 106° apart) and 2 Sr at 2.61 to 2.84 Å (Sr–O–Sr 110 to 112°)", "S1 and S2": "1 P at 2.03 to 2.05 Å", "S3, S4, S5 and S6": "1 P at 2.00 to 2.03 Å and 1 Sr at 3.08 to 3.11 Å"}, "lowest_mixture_of_other_formulas": [{"formula": "H2S", "space_group": "Pbcm", "share_of_atoms": 0.45, "formation_energy_eV_per_atom": -0.175, "structure_is_from": "the Materials Project"}, {"formula": "SrHPO4", "space_group": "Pbca", "share_of_atoms": 0.35, "formation_energy_eV_per_atom": -2.655, "structure_is_from": "the Materials Project"}, {"formula": "H2O", "space_group": "R-3", "share_of_atoms": 0.15, "formation_energy_eV_per_atom": -1.067, "structure_is_from": "the Materials Project"}, {"formula": "H2", "space_group": "I4/mmm", "share_of_atoms": 0.05, "formation_energy_eV_per_atom": -0.004, "structure_is_from": "the Materials Project"}], "energy_above_that_mixture_meV_per_atom": 25}, "measured": ["The calculation began from the structure of COD 8102962 (Ehrhardt and Gjikaj, Zeitschrift für Kristallographie - New Crystal Structures 221, 437, 2006).", "Measured: volume 11.92 Å³/atom (223 K, diffraction)."], "structure": {"cell": {"a": 8.24, "b": 9.047, "c": 12.604, "alpha": 91.49, "beta": 100.78, "gamma": 92.48}, "sites": [["Sr", "2i", 0.0056, -0.0012, 0.3249], ["Sr", "2i", 0.4734, 0.4865, 0.8187], ["H", "2i", 0.019, 0.7582, 0.4955], ["H", "2i", 0.0542, 0.2771, 0.1913], ["H", "2i", 0.0773, 0.2649, 0.8341], ["H", "2i", 0.1065, 0.3539, 0.7335], ["H", "2i", 0.097, 0.6032, 0.7174], ["H", "2i", 0.1642, 0.3181, 0.3028], ["H", "2i", 0.1714, 0.2174, 0.5344], ["H", "2i", 0.1597, 0.6196, 0.1493], ["H", "2i", 0.1877, 0.5395, 0.6298], ["H", "2i", 0.2149, 0.5888, 0.272], ["H", "2i", 0.2222, 0.5826, 0.9747], ["H", "2i", 0.2666, 0.4198, 0.9972], ["H", "2i", 0.29, 0.9591, 0.5615], ["H", "2i", 0.3391, 0.8588, 0.6577], ["H", "2i", 0.3804, 0.9047, 0.4014], ["H", "2i", 0.3708, 0.0763, 0.4108], ["H", "2i", 0.3709, 0.18, 0.1159], ["H", "2i", 0.3785, 0.1523, 0.8778], ["H", "2i", 0.4363, 0.8345, 0.1308], ["H", "2i", 0.529, 0.764, 0.9697], ["P", "2i", 0.1053, 0.9223, 0.0103], ["P", "2i", 0.4553, 0.6153, 0.4971], ["O", "2i", 0.0557, 0.274, 0.2692], ["O", "2i", 0.0627, 0.1656, 0.5103], ["O", "2i", 0.0923, 0.2535, 0.7592], ["O", "2i", 0.1798, 0.5315, 0.7064], ["O", "2i", 0.2306, 0.559, 0.1998], ["O", "2i", 0.2639, 0.9361, 0.6321], ["O", "2i", 0.3123, 0.9829, 0.4225], ["O", "2i", 0.312, 0.5141, 0.977], ["O", "2i", 0.428, 0.2679, 0.0939], ["O", "2i", 0.4728, 0.2246, 0.8852], ["S", "2i", 0.0027, 0.2868, 0.0008], ["S", "2i", 0.2057, 0.5888, 0.4579], ["S", "2i", 0.2316, 0.9469, 0.8901], ["S", "2i", 0.2392, 0.9728, 0.1597], ["S", "2i", 0.442, 0.2777, 0.6147], ["S", "2i", 0.4565, 0.2948, 0.3524]], "relaxed_in": "r²SCAN+rVV10", "before_relaxation": {"source": "a measured one from the Crystallography Open Database", "space_group": "P-1", "cell": {"a": 8.353, "b": 9.13, "c": 12.788, "alpha": 92.29, "beta": 101.47, "gamma": 92.59}, "sites": [["Sr", "2i", 0.003, 0.0048, 0.3239], ["Sr", "2i", 0.4846, 0.4936, 0.8198], ["H", "2i", 0.007, 0.766, 0.495], ["H", "2i", 0.048, 0.28, 0.206], ["H", "2i", 0.064, 0.263, 0.824], ["H", "2i", 0.105, 0.33, 0.733], ["H", "2i", 0.123, 0.58, 0.722], ["H", "2i", 0.141, 0.312, 0.302], ["H", "2i", 0.147, 0.217, 0.533], ["H", "2i", 0.172, 0.61, 0.158], ["H", "2i", 0.2, 0.532, 0.645], ["H", "2i", 0.216, 0.58, 0.259], ["H", "2i", 0.231, 0.571, 0.973], ["H", "2i", 0.258, 0.43, 0.981], ["H", "2i", 0.29, 0.961, 0.577], ["H", "2i", 0.33, 0.873, 0.653], ["H", "2i", 0.361, 0.907, 0.404], ["H", "2i", 0.371, 0.068, 0.416], ["H", "2i", 0.38, 0.191, 0.106], ["H", "2i", 0.405, 0.185, 0.886], ["H", "2i", 0.453, 0.827, 0.139], ["H", "2i", 0.493, 0.786, 0.932], ["P", "2i", 0.1029, 0.9238, 0.0118], ["P", "2i", 0.4542, 0.6125, 0.4982], ["O", "2i", 0.0494, 0.2756, 0.2729], ["O", "2i", 0.0587, 0.1665, 0.5132], ["O", "2i", 0.0769, 0.2493, 0.7573], ["O", "2i", 0.1911, 0.5256, 0.7091], ["O", "2i", 0.2266, 0.5591, 0.1988], ["O", "2i", 0.267, 0.9383, 0.6372], ["O", "2i", 0.3044, 0.983, 0.4228], ["O", "2i", 0.3097, 0.505, 0.9726], ["O", "2i", 0.449, 0.251, 0.0978], ["O", "2i", 0.4769, 0.2336, 0.8725], ["S", "2i", 0.0018, 0.284, 0.0053], ["S", "2i", 0.2076, 0.5822, 0.4608], ["S", "2i", 0.2303, 0.9571, 0.8965], ["S", "2i", 0.2328, 0.9747, 0.161], ["S", "2i", 0.4502, 0.282, 0.6131], ["S", "2i", 0.4553, 0.2945, 0.3535]]}}, "notes_on_the_results": {"notes": ["DFT reaches this structure both by itself and after a learned potential has taken the relaxation's first steps. No distortion of lower symmetry was looked for, except any that an order of spins or orbitals brings, so the crystal may be unstable against one.", "Through its 6 O and 2 S, each Sr shares an edge with 1 Sr, and corners with 2 P. Through its 3 S, each P shares corners with 2 Sr.", "The strongest bonds, judged by their lengths, form chains, and the shortest contact between those is H–O at 1.74 Å. Between atoms other than H it is O–O at 2.72 Å.", "The formation energy is relative to fcc Sr (ferromagnetic in r²SCAN+rVV10, unlike the real metal; the moments lower that metal by about 8 meV per Sr atom), H₂ molecules, black P (measured enthalpies usually start from red P or else from white P, which lies higher), O₂ molecules and orthorhombic S₈.", "No moments survive from a start with parallel spins.", "The band gap is indirect, from the zone-boundary point k = (0.5, 0, 0) to the zone-boundary point k = (0.5, −0.5, 0). The least direct gap lies at the zone-boundary point k = (0.5, −0.5, 0). Here k is in the reciprocal axes of the conventional cell."]}, "run_times": {"relaxation_and_ground_state": ["The learned potential PET-MAD, first guess at the structure, which DFT may not use (80 atoms): 48 s on 4 vCPUs (AMD EPYC).", "r²SCAN+rVV10 single point, 2 runs (80 atoms, 12 k-points, spin-polarised): 19 to 21 s each on 16 vCPUs (AMD EPYC).", "r²SCAN+rVV10 relaxation, 5 runs (80 atoms): from 21 s (12 k-points, 4 steps) to 62 s (12 k-points, 13 steps) on 16 vCPUs (AMD EPYC), summing to 3.0 min.", "r²SCAN+rVV10 single point with band energies, 2 runs (80 atoms, 12 k-points): 37 s (bands at 60 k-points) and 47 s (bands at 67 k-points) on 16 vCPUs (AMD EPYC).", "Together these used 84 vCPU-minutes."]}}